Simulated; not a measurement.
{"formula": "Hf4CuSi3", "space_group": "Pmm2", "property": "orbital make-up of the electronic states", "method": {"name": "r²SCAN, with Löwdin's projections of the states", "program": "our DFT code", "known_error": "In our tests on 61 crystals, our DFT code and VASP agreed within 0.05 eV on a centre and 1 point on a share nine times in ten, but another choice of orbitals often changes a share by 10 to 60% of itself, and typically moves a centre by 0.1 eV, or by 0.3 for an early metal's d and 0.7 for a metal's p."}, "notes": ["Our DFT code projects the states on free atoms' orbitals, made orthogonal by Löwdin's method, and our own script averages over energy, so counts and shares are approximate.", "A shell's centre is the mean energy of the middle 80% of its filled states, over all its element's atoms, and its marks are the means around their 10% and 90% points. Its count includes its share of the bonds, so a formally empty shell has one too.", "Energies are from the Fermi level, and states are counted down to −12 eV, or −17 for Hf 5d and Si 3p. A shell may have gaps between its marks, so its centre is a mean and needn't be a level. Weight in a distant band can pull a mark far out, and the centre too.", "Densities of states are of both spins, and are converged to about 5%, except beside narrow peaks and in dips. Those at the Fermi level are averaged over about 0.1 eV, so beside a steep edge they take in its tail.", "The rest of the states lies in shells that aren't named, such as most elements' outer s, or in no orbital, as between the atoms. Most metals' empty p shells aren't projected on, so their neighbours' counts and shares take in part of that weight.", "These states are calculated without spin–orbit coupling, which would split Hf 5d."], "values": {"filled_shells": {"Hf 5d": {"electrons_per_atom": 3.2, "centre_eV": -2.28, "lower_mark_eV": -6.4, "upper_mark_eV": -0.4}, "Cu 3d": {"electrons_per_atom": 9.6, "centre_eV": -3.75, "lower_mark_eV": -4.5, "upper_mark_eV": -2.6}, "Si 3p": {"electrons_per_atom": 3.0, "centre_eV": -3.69, "lower_mark_eV": -7.2, "upper_mark_eV": -1.3}}, "states_at_the_fermi_level_per_eV_per_atom": 0.48, "mean_states_per_eV_per_atom_in_ranges_from_the_fermi_level": {"−1.5 to 0 eV": 0.62, "−0.3 to 0 eV": 0.51, "0 to 0.3 eV": 0.5, "0 to 1.5 eV": 0.37}, "shares_at_the_fermi_level_percent": {"Hf 5d": 79, "Si 3p": 7, "Cu 3d": 4, "the rest": 9}, "states_at_the_fermi_level_per_eV_per_atom_of_its_element": {"Hf 5d": 0.76, "Cu 3d": 0.16, "Si 3p": 0.094}}, "structure": {"cell": {"a": 3.693, "b": 3.713, "c": 9.929}, "sites": [["Hf", "1a", 0, 0, 0], ["Hf", "1b", 0, 0.5, 0.294], ["Hf", "1c", 0.5, 0, 0.4966], ["Hf", "1d", 0.5, 0.5, 0.7949], ["Cu", "1a", 0, 0, 0.7188], ["Si", "1b", 0, 0.5, 0.5738], ["Si", "1c", 0.5, 0, 0.2257], ["Si", "1d", 0.5, 0.5, 0.0665]], "relaxed_in": "r²SCAN", "starting_structure": "a calculated one from the Materials Project"}, "ground_state": {"method": "r²SCAN", "program": "our DFT code", "energy_above_hull_meV_per_atom": 45, "magnetic_order": "none"}, "notes_on_the_results": {"notes": ["Within 1.5 eV of the Fermi level the density of states, per eV and atom and averaged over about 0.1 eV, is highest (0.75) at −0.95 eV. Within 1.5 eV of the Fermi level it is lowest (0.24) at +1.00 eV."]}, "run_times": {"this_property": ["Our DFT code, r²SCAN single point with density of states (8 atoms, 400 k-points, 2,268-point k-mesh for the density of states): 56 s on 16 vCPUs (AMD EPYC)."]}}